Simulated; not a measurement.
{"material": "PtSe₂ on SnSe₂", "family": "stacked monolayers of unlike semiconductors", "design": {"first": "SnSe2", "second": "PtSe2"}, "what": "The band offsets of one monolayer on another. The barrier for an electron is the second sheet's conduction edge less the first's, and for a hole the first's valence edge less the second's. Where a sheet's two faces are of different elements, the one named last faces the other sheet. A polar sheet's free structure may be given either way up. No sheet's stability was tested. Structures are Cartesian, in Å.", "method": "Each free sheet is relaxed in r²SCAN+rVV10 within its structure type, after a rough relaxation in PBEsol. Its band edges against the vacuum are HSE06's, with r²SCAN's shift by spin–orbit coupling. A slightly strained common cell, relaxed in r²SCAN+rVV10, adds the dipole that joining makes. It stands for a twisted or incommensurate stack, on which the spacing and binding depend. The sheets' mixing of states and screening of each other are left out, as are excitons, and an alloy is one ordered cell. All is in VASP, without spin polarisation.", "check_against_measurements": {"summary": "No barrier for electrons was scored against a measurement in this family. Five between dichalcogenides of Mo, W or Pt were missed by 0.07 eV on average (Baranowski 2017, Li 2021, Catanzaro 2023, Zhao 2024, Zhang 2025). The one that was found for another sheet, from MoS₂ into BN, is converted from two measurements for holes that disagree (Xing 2020, Huberich 2026), and the calculation is 1.3 eV under their mean. The barrier for holes failed its check, mostly through doubtful measurements that it missed by up to 2.8 eV, as from WSe₂ into SnS₂ (Zribi 2019). It was 0.4 to 0.5 eV too small into BN from three dichalcogenides (Ulstrup 2019, Sushko 2020, Magorrian 2022), and 0.4 too large from MoSe₂ into PbI₂ (Xiao 2020). From WS₂ into GaS it is 0.97 eV, against 0.58 for stoichiometric GaS and 0.92 for a sulphur-poor film (Lu 2021). The least change below is a guess from those misses. No binding energy was checked.", "properties": {"barrier for electrons": {"bar": "unchecked", "least_change_taken_as_resolved": "0.6 eV"}}, "failed": {"barrier for holes": "an error in a change of 1.12 eV, against a bar of 0.35 and 1.07 for predicting no change, mostly through three doubtful measurements among nine"}}, "first": {"name": "SnSe2", "formula": "SnSe2", "structure_type": "octahedra, like CdI₂", "edges_against_the_facing_vacuum_eV": {"r2SCAN": {"valence": -6.34, "conduction": -5.214}, "HSE06": {"valence": -6.574, "conduction": -5.08}, "HSE06_with_spin_orbit_shift": {"valence": -6.52, "conduction": -5.068}}, "edges_in_this_cell's_zone": ["Γ", "M"], "gap_eV": 1.452, "least_direct_gap_eV": 1.83, "vacuum_rise_from_far_to_facing_side_eV": -0.0, "before_relaxing": {"symbols": ["Se", "Sn", "Se"], "cell": [[3.7037, 0.0, 0.0], [-1.85185, 3.207498, 0.0], [0.0, 0.0, 16.922763]], "positions": [[-0.0, 2.138332, 7.0], [0.0, 0.0, 8.461381], [1.85185, 1.069166, 9.922763]]}, "relaxed": {"symbols": ["Se", "Sn", "Se"], "cell": [[3.819432, 0.0, 0.0], [-1.909716, 3.307725, 0.0], [0.0, 0.0, 17.158352]], "positions": [[-0.0, 2.20515, 7.0], [-0.0, 0.0, 8.579176], [1.909716, 1.102575, 10.158352]]}}, "second": {"name": "PtSe2", "formula": "PtSe2", "structure_type": "octahedra, like CdI₂", "edges_against_the_facing_vacuum_eV": {"r2SCAN": {"valence": -5.928, "conduction": -4.34}, "HSE06": {"valence": -6.099, "conduction": -4.167}, "HSE06_with_spin_orbit_shift": {"valence": -5.895, "conduction": -4.154}}, "edges_in_this_cell's_zone": ["Γ", "0.49 Å⁻¹ from Γ"], "gap_eV": 1.741, "least_direct_gap_eV": 2.075, "vacuum_rise_from_far_to_facing_side_eV": 0.0, "before_relaxing": {"symbols": ["Se", "Pt", "Se"], "cell": [[3.6608, 0.0, 0.0], [-1.8304, 3.170346, 0.0], [0.0, 0.0, 16.888908]], "positions": [[-0.0, 2.113564, 7.0], [0.0, 0.0, 8.444454], [1.8304, 1.056782, 9.888908]]}, "relaxed": {"symbols": ["Se", "Pt", "Se"], "cell": [[3.688999, 0.0, 0.0], [-1.844499, 3.194767, 0.0], [0.0, 0.0, 16.65252]], "positions": [[-0.0, 2.129845, 7.0], [-0.0, 0.0, 8.32626], [1.844499, 1.064922, 9.65252]]}}, "alignment": "type II, with electrons in SnSe₂ and holes in PtSe₂, 0.77 eV apart", "barriers_from_first_into_second_eV": {"electron": 0.967, "hole": -0.678}, "stack": {"principal_strains": [[0.0026, 0.0026], [-0.0026, -0.0026]], "spacing_A": 3.438, "rigid_binding_meV_per_A2": 13.77, "rise_of_second_sheet_by_the_dipole_eV": 0.054, "before_relaxing": {"symbols": ["Se", "Sn", "Se", "Se", "Sn", "Se", "Se", "Sn", "Se", "Se", "Sn", "Se", "Se", "Sn", "Se", "Se", "Sn", "Se", "Se", "Sn", "Se", "Se", "Sn", "Se", "Se", "Sn", "Se", "Se", "Sn", "Se", "Se", "Sn", "Se", "Se", "Sn", "Se", "Se", "Pt", "Se", "Se", "Pt", "Se", "Se", "Pt", "Se", "Se", "Pt", "Se", "Se", "Pt", "Se", "Se", "Pt", "Se", "Se", "Pt", "Se", "Se", "Pt", "Se", "Se", "Pt", "Se", "Se", "Pt", "Se", "Se", "Pt", "Se", "Se", "Pt", "Se", "Se", "Pt", "Se"], "cell": [[13.265934, 0.0, 0.0], [6.632967, 11.488635, 0.0], [0.0, 0.0, 23.086872]], "positions": [[5.527473, 5.744318, 7.0], [3.316484, 5.744318, 8.579176], [4.421978, 3.829545, 10.158352], [8.843956, 7.65909, 7.0], [6.632967, 7.65909, 8.579176], [7.738462, 5.744318, 10.158352], [12.16044, 9.573863, 7.0], [9.949451, 9.573863, 8.579176], [11.054945, 7.65909, 10.158352], [2.210989, 0.0, 7.0], [0.0, 0.0, 8.579176], [7.738462, 9.573863, 10.158352], [5.527473, 1.914773, 7.0], [3.316484, 1.914773, 8.579176], [4.421978, 0.0, 10.158352], [8.843956, 3.829545, 7.0], [6.632967, 3.829545, 8.579176], [7.738462, 1.914773, 10.158352], [12.16044, 5.744318, 7.0], [9.949451, 5.744318, 8.579176], [11.054945, 3.829545, 10.158352], [15.476924, 7.65909, 7.0], [13.265935, 7.65909, 8.579176], [14.371429, 5.744318, 10.158352], [5.527473, 9.573863, 7.0], [16.582418, 9.573863, 8.579176], [4.421978, 7.65909, 10.158352], [8.843956, 0.0, 7.0], [6.632967, 0.0, 8.579176], [14.371429, 9.573863, 10.158352], [12.16044, 1.914773, 7.0], [9.949451, 1.914773, 8.579176], [11.054945, 0.0, 10.158352], [2.210989, 3.829545, 7.0], [13.265934, 3.829545, 8.579176], [1.105495, 1.914773, 10.158352], [15.106619, 9.301992, 16.086872], [16.637304, 10.774894, 14.760612], [14.596392, 11.364055, 13.434352], [14.086163, 5.767027, 16.086872], [15.616847, 7.23993, 14.760612], [13.575935, 7.82909, 13.434352], [13.065706, 2.232062, 16.086872], [14.596391, 3.704965, 14.760612], [12.555479, 4.294125, 13.434352], [11.535022, 8.418251, 16.086872], [13.065706, 9.891153, 14.760612], [11.024794, 10.480314, 13.434352], [10.514565, 4.883286, 16.086872], [12.04525, 6.356188, 14.760612], [10.004337, 6.945349, 13.434352], [9.494108, 1.348321, 16.086872], [11.024793, 2.821224, 14.760612], [8.983881, 3.410384, 13.434352], [7.963424, 7.534509, 16.086872], [9.494109, 9.007412, 14.760612], [7.453196, 9.596572, 13.434352], [6.942967, 3.999545, 16.086872], [8.473652, 5.472447, 14.760612], [6.43274, 6.061608, 13.434352], [5.922511, 0.46458, 16.086872], [7.453195, 1.937482, 14.760612], [5.412283, 2.526643, 13.434352], [4.391826, 6.650768, 16.086872], [5.922511, 8.123671, 14.760612], [17.147533, 8.712831, 13.434352], [3.37137, 3.115803, 16.086872], [4.902054, 4.588706, 14.760612], [16.127076, 5.177866, 13.434352], [8.98388, 11.069474, 16.086872], [3.881598, 1.053741, 14.760612], [1.840685, 1.642902, 13.434352], [18.678217, 10.185733, 16.086872], [0.31, 0.17, 14.760612], [11.535022, 0.759161, 13.434352]]}, "relaxed": {"symbols": ["Se", "Sn", "Se", "Se", "Sn", "Se", "Se", "Sn", "Se", "Se", "Sn", "Se", "Se", "Sn", "Se", "Se", "Sn", "Se", "Se", "Sn", "Se", "Se", "Sn", "Se", "Se", "Sn", "Se", "Se", "Sn", "Se", "Se", "Sn", "Se", "Se", "Sn", "Se", "Se", "Pt", "Se", "Se", "Pt", "Se", "Se", "Pt", "Se", "Se", "Pt", "Se", "Se", "Pt", "Se", "Se", "Pt", "Se", "Se", "Pt", "Se", "Se", "Pt", "Se", "Se", "Pt", "Se", "Se", "Pt", "Se", "Se", "Pt", "Se", "Se", "Pt", "Se", "Se", "Pt", "Se"], "cell": [[13.265934, 0.0, 0.0], [6.632967, 11.488635, 0.0], [0.0, 0.0, 23.259876]], "positions": [[5.529851, 5.74262, 7.001681], [3.317183, 5.74299, 8.580071], [4.420435, 3.833983, 10.161243], [8.844176, 7.658531, 7.000839], [6.631937, 7.657077, 8.575522], [7.746872, 5.744046, 10.15947], [12.160305, 9.575994, 7.002846], [9.950098, 9.573277, 8.575208], [11.060995, 7.663088, 10.158088], [2.211575, 0.001177, 7.0], [-0.000425, 0.001048, 8.572203], [7.743383, 9.574113, 10.146215], [5.528515, 1.916539, 7.001021], [3.319024, 1.914486, 8.576824], [4.419383, 0.0094, 10.155138], [8.842728, 3.828315, 7.001219], [6.633227, 3.828291, 8.579328], [7.736282, 1.914119, 10.163167], [12.159251, 5.743647, 7.004127], [9.947424, 5.743331, 8.578461], [11.052715, 3.825851, 10.160782], [15.477561, 7.659559, 7.004496], [13.265931, 7.65947, 8.58196], [14.369731, 5.744829, 10.162346], [5.527729, 9.572778, 7.000581], [16.582035, 9.575325, 8.57856], [4.426696, 7.653502, 10.156924], [8.843429, 0.001458, 7.001669], [6.634653, 0.001414, 8.578406], [14.370455, 9.572564, 10.161614], [12.157627, 1.914425, 7.000995], [9.948034, 1.916806, 8.578324], [11.050609, -0.009667, 10.153746], [2.211323, 3.828701, 7.002961], [13.265193, 3.830019, 8.579496], [1.09665, 1.917098, 10.151785], [15.107705, 9.302041, 16.257847], [16.636197, 10.775335, 14.92565], [14.5969, 11.367154, 13.589955], [14.086132, 5.767679, 16.257159], [15.616758, 7.24004, 14.923129], [13.574712, 7.828612, 13.588481], [13.065316, 2.235371, 16.258885], [14.596788, 3.707063, 14.924604], [12.557941, 4.294385, 13.591638], [11.535976, 8.417434, 16.257607], [13.067386, 9.890038, 14.923684], [11.024461, 10.474428, 13.599221], [10.512973, 4.88586, 16.258974], [12.046145, 6.356208, 14.922908], [9.998978, 6.941093, 13.595007], [9.494489, 1.349838, 16.259447], [11.023778, 2.824842, 14.926574], [8.982891, 3.412186, 13.589048], [7.961334, 7.53246, 16.259876], [9.493683, 9.004803, 14.929208], [7.449233, 9.596342, 13.609335], [6.942427, 3.9981, 16.259585], [8.472832, 5.472305, 14.924914], [6.428316, 6.06094, 13.593749], [5.925827, 0.463415, 16.259323], [7.454723, 1.936535, 14.924885], [5.416137, 2.523917, 13.591001], [4.389847, 6.648421, 16.258629], [5.920038, 8.122596, 14.928451], [17.144852, 8.718222, 13.595643], [3.371936, 3.114812, 16.258422], [4.901067, 4.587571, 14.92355], [16.129361, 5.177944, 13.589924], [8.985174, 11.068197, 16.259726], [3.884166, 1.052192, 14.927897], [1.848074, 1.640721, 13.603383], [18.677766, 10.18617, 16.259449], [0.310447, 0.171673, 14.931303], [11.537312, 0.766453, 13.600953]]}}, "run_times": ["r²SCAN+rVV10 relaxation of a free sheet in VASP, on 8×8 k-points (3 atoms): 211 s on 16 vCPUs (AMD EPYC).", "r²SCAN and HSE06 bands of a free sheet in VASP, on 12×12 k-points, 2 runs (3 atoms): 101 to 139 s each on 16 vCPUs (AMD EPYC, Intel Xeon).", "r²SCAN bands of a free sheet with spin–orbit coupling in VASP, on 24×24 k-points, 2 runs (3 atoms): 111 to 206 s each on 16 vCPUs (AMD EPYC).", "r²SCAN+rVV10 relaxation of a free sheet in VASP, on 9×9 k-points (3 atoms): 258 s on 16 vCPUs (Intel Xeon).", "r²SCAN+rVV10 search for the stack's spacing in VASP, on 2×2 k-points (75 atoms): 1,080 s on 60 vCPUs (AMD EPYC).", "r²SCAN+rVV10 relaxation of the stack in VASP, on 2×2 k-points (75 atoms): 646 s on 60 vCPUs (Intel Xeon).", "r²SCAN+rVV10 energy and dipole of the stack in VASP, on 2×2 k-points (75 atoms): 651 s on 60 vCPUs (AMD EPYC).", "r²SCAN+rVV10 energy and dipole of the stack's lower sheet in VASP, on 2×2 k-points (36 atoms): 276 s on 60 vCPUs (Intel Xeon).", "r²SCAN+rVV10 energy and dipole of the stack's upper sheet in VASP, on 2×2 k-points (39 atoms): 205 s on 60 vCPUs (Intel Xeon)."]}